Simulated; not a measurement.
{"formula": "Sr4Nb2O9", "space_group": "P6_3/m", "property": "dielectric response", "method": {"name": "r²SCAN perturbation theory, at 0 K", "program": "dft", "known_error": "In our tests against measurements, in r²SCAN, electronic permittivities under 5, in transition metals' compounds, were typically 10% off (4 crystals), and static ones under 20 were 4% off (85, mostly measured at room temperature)."}, "notes": ["The indices and the reflectance, at normal incidence, hold well below the gap and above the vibrations, and the polarisability is by Clausius and Mossotti's relation. A single permittivity is a mean over directions, and the single index and the reflectance follow from the mean electronic permittivity. The principal indices are listed lowest first, and the birefringence is their spread.", "Tensors have x along a and y in the plane of a and b, and a Born tensor is that of the atom at its site's listed position, with a row for each direction of the field. An element's sites are numbered in the structure's order.", "The listed frequencies are harmonic, at Γ and transverse, with each degenerate set given once. Stability away from Γ wasn't calculated.", "The remaining notes are on the crystal's structure and ground state.", "In a wide-gap oxide of Ti, V, Nb, Ta, Mo or W, the gap in r²SCAN is typically 0 to 15% below the measured edge of absorption, by our tests."], "structure": {"cell": {"a": 5.884, "c": 15.692}, "sites": [["Sr", "2a", 0, 0, 0.25], ["Sr", "2b", 0, 0, 0], ["Sr", "4f", "1/3", "2/3", 0.139], ["Nb", "4f", "1/3", "2/3", 0.6542], ["O", "6h", 0.448, 0.0375, 0.25], ["O", "12i", 0.0826, 0.3502, 0.6031]], "relaxed_in": "r²SCAN", "starting_structure": "a calculated one from the Alexandria database"}, "values": {"static_permittivity": 17.6, "electronic_permittivity": 3.55, "ionic_permittivity": 14.1, "refractive_index": 1.89, "principal_refractive_indices": [1.814, 1.92, 1.92], "birefringence": 0.106, "reflectance_below_the_gap": 0.094, "electronic_polarisability_Å3_per_formula_unit": 25.8, "static_permittivity_tensor": [[16.5, 0, 0], [0, 16.5, 0], [0, 0, 19.8]], "electronic_permittivity_tensor": [[3.69, 0, 0], [0, 3.69, 0], [0, 0, 3.29]], "born_charges_e": [{"site": "Sr1", "mean": 2.43, "tensor": [[2.83, 0.02, 0], [-0.02, 2.83, 0], [0, 0, 1.63]]}, {"site": "Sr2", "mean": 3.0, "tensor": [[2.67, 0.29, 0], [-0.29, 2.67, 0], [0, 0, 3.66]]}, {"site": "Sr3", "mean": 2.51, "tensor": [[2.81, -0.12, 0], [0.12, 2.81, 0], [0, 0, 1.91]]}, {"site": "Nb", "mean": 4.88, "tensor": [[5.17, -0.03, 0], [0.03, 5.17, 0], [0, 0, 4.31]]}, {"site": "O1", "mean": -2.28, "tensor": [[-1.71, -0.33, 0], [-0.35, -2.92, 0], [0, 0, -2.22]]}, {"site": "O2", "mean": -2.23, "tensor": [[-1.74, -0.59, -0.15], [-0.58, -3.1, -0.88], [-0.17, -0.98, -1.84]]}], "infrared_active_frequencies_cm-1": [48, 101, 104, 138, 175, 185, 213, 255, 319, 336, 365, 444, 521, 644, 753], "permittivity_that_each_adds": [3.55, 0.28, 3.35, 0.68, 0.19, 0.68, 2.18, 0.09, 0.79, 0.54, 0.53, 0.03, 0.32, 0.82, 0.07], "other_optical_frequencies_cm-1": [52, 53, 61, 64, 69, 109, 118, 121, 132, 138, 159, 162, 169, 174, 196, 203, 212, 214, 215, 263, 275, 279, 318, 323, 328, 334, 344, 370, 376, 377, 382, 445, 454, 455, 530, 530, 605, 641, 648, 652, 794, 799, 803], "highest_polar_longitudinal_frequency_cm-1": 789}, "ground_state": {"method": "r²SCAN", "program": "dft", "energy_above_hull_meV_per_atom": 0, "magnetic_order": "none"}, "notes_on_the_results": {"notes": ["Of the 14.1 that the ions add to the mean permittivity, 3.55 comes from the vibration at 48 cm⁻¹ (kinetic energy 70% Sr, 15% O and 15% Nb), 3.35 from that at 104 cm⁻¹ (56% O and 42% Sr) and 2.18 from that at 213 cm⁻¹ (49% O, 33% Sr and 18% Nb). The polar vibrations' mean frequency, weighted by what each adds and taken over inverse squares, is 84 cm⁻¹.", "The lowest optical vibration's kinetic energy is 70% Sr, 15% O and 15% Nb, and the highest one's 95% O.", "The structure's symmetry forbids piezoelectricity."]}, "run_times": {"this_property": ["r²SCAN DFPT Γ-point phonons, permittivity and Born charges with their ground state (30 atoms, 32 k-points, further k-points of its own for the field's response): 2.0 min on 16 vCPUs (AMD EPYC)."]}}